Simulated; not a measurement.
{"formula": "Sc(BH4)3", "space_group": "Fm-3c", "property": "effective masses", "method": {"name": "r²SCAN without spin–orbit coupling or phonons, as the bare bands' conductivity masses, averaged over each edge's carriers at 300 K", "program": "The DFT code and BoltzTraP2 26.3.1", "known_error": "In our tests against HSE06 with spin–orbit coupling, r²SCAN's mean masses were 8% off for the electrons of 12 semiconductors and 13% off for the holes of nine, which were mostly too light."}, "notes": ["The distance to the next band is the least at one k-point, among the states within 0.1 eV of the edge.", "The remaining notes are on the crystal's structure and ground state.", "The gap in r²SCAN is typically 20 to 30% too narrow, by our tests."], "structure": {"cell": {"a": 10.419}, "sites": [["Sc", "8b", 0, 0, 0], ["B", "24c", 0.25, 0, 0], ["H", "96i", 0, 0.0974, 0.1848]], "relaxed_in": "r²SCAN", "starting_structure": "a calculated one from the Alexandria database"}, "values": {"electron_mass_mₑ": 1.3, "electron_density_of_states_mass_mₑ": 6.3, "effective_density_of_conduction_states_at_300_K_per_cm3": 4e+20, "conduction_bottom_at": "Γ", "distance_to_the_next_conduction_band_eV": 0.0, "hole_mass_mₑ": 1.4, "hole_density_of_states_mass_mₑ": 2.9, "effective_density_of_valence_states_at_300_K_per_cm3": 1.3e+20, "valence_top_at": "Γ", "distance_to_the_next_valence_band_eV": 0.0}, "ground_state": {"method": "r²SCAN", "program": "dft", "energy_above_hull_meV_per_atom": 0, "magnetic_order": "none"}, "notes_on_the_results": {"notes": ["Three bands meet at the conduction bottom, to within 5 meV.", "Three bands meet at the valence top, to within 5 meV."]}, "run_times": {"this_property": ["r²SCAN single point with band energies, 2 runs (32 atoms, 3×3×3 k-mesh): 5 s (bands at 1 k-point) and 12 s (bands at 16 k-points) on 4 vCPUs.", "r²SCAN single point with band energies, 5 runs (32 atoms, 3×3×3 k-mesh): from 4 s (bands at 59 k-points) to 27 s (bands at 320 k-points) on 16 vCPUs, summing to 52 s.", "BoltzTraP2, band interpolation and Boltzmann transport (32 atoms, 9 bands, 327 irreducible k-points): 10 s on 4 vCPUs (Intel Xeon).", "Together these used 16 vCPU-minutes."]}}